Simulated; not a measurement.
{"formula": "Ni3Pt4Sb", "space_group": "I4/mmm", "property": "Bader charges", "method": {"name": "r²SCAN, with Bader's analysis of the density", "program": "our DFT code", "known_error": "In our tests on over 100 crystals, our DFT code's and VASP's mean charges of an element differed by 0.01 e in the median, and by about 0.3 e at most, in perchlorates, where our DFT code's match a calculation with all the electrons."}, "notes": ["Sites are numbered by element in the order of the structure's list, and are given only where an element's atoms differ by 0.05 e or more.", "A Bader charge is not an oxidation state: in a salt it's usually smaller, and in an alloy it also counts how the atoms share the space.", "Our own script averages the atoms' charges, and gives any maximum of the density on a bond between two like atoms of a non-metal or metalloid to those atoms.", "Electrons between the atoms, as in an electride, count as an atom's unless the density has a maximum there.", "The values leave out spin–orbit coupling.", "The remaining notes are on the crystal's structure and ground state.", "r²SCAN can give a metal moments that are too large, or that the real one lacks, and can choose the wrong order."], "caution": "The crystal's structure or ground state is in some doubt; see the notes after the results.", "structure": {"cell": {"a": 3.925, "c": 14.78}, "sites": [["Ni", "2a", 0, 0, 0], ["Ni", "4e", 0, 0, 0.2483], ["Pt", "8g", 0, 0.5, 0.1326], ["Sb", "2b", 0, 0, 0.5]], "relaxed_in": "r²SCAN", "starting_structure": "a calculated one from the Alexandria database"}, "values": {"mean_charges_e": {"Ni": 0.38, "Pt": -0.5, "Sb": 0.87}, "charges_of_unlike_sites_e": {"Ni1": 0.25, "Ni2": 0.45}, "mean_basin_volumes_Å3": {"Ni": 10.2, "Pt": 17.0, "Sb": 15.2}}, "ground_state": {"method": "r²SCAN", "program": "our DFT code", "energy_above_hull_meV_per_atom": 60, "magnetic_order": "ferromagnetic", "kind_of_order_is_decided_in_this_method": false}, "notes_on_the_results": {"notes": ["The remaining notes are on the crystal's structure and ground state.", "The magnetic order is undecided, since the lowest states are too close to rank with confidence."]}, "run_times": {"this_property": ["Our DFT code, r²SCAN single point with Bader charges (8 atoms, 800 k-points, spin-polarised): 98 s on 4 vCPUs (AMD EPYC)."]}}